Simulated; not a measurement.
{"formula": "Ca3Si2O7", "space_group": "P2_1/c", "property": "Bader charges", "method": {"name": "r²SCAN, with Bader's analysis of the density", "program": "our DFT code", "known_error": "In our tests on over 100 crystals, our DFT code's and VASP's mean charges of an element differed by 0.01 e in the median, and by about 0.3 e at most, in perchlorates, where our DFT code's match a calculation with all the electrons."}, "notes": ["Sites are numbered by element in the order of the structure's list, and are given only where an element's atoms differ by 0.05 e or more.", "A Bader charge is not an oxidation state: in a salt it's usually smaller, and in an alloy it also counts how the atoms share the space.", "Our own script averages the atoms' charges, and gives any maximum of the density on a bond between two like atoms of a non-metal or metalloid to those atoms.", "The remaining notes are on the crystal's structure and ground state.", "The gap in r²SCAN is typically 20 to 30% too narrow, by our tests."], "structure": {"cell": {"a": 7.859, "b": 8.89, "c": 10.56, "beta": 119.5}, "sites": [["Ca", "4e", 0.2094, 0.0751, 0.1684], ["Ca", "4e", 0.285, 0.0929, 0.8411], ["Ca", "4e", 0.2896, 0.5587, 0.0089], ["Si", "4e", 0.0161, 0.2156, 0.4102], ["Si", "4e", 0.4324, 0.734, 0.296], ["O", "4e", 0.0266, 0.1036, 0.9015], ["O", "4e", 0.0671, 0.163, 0.5729], ["O", "4e", 0.1568, 0.1415, 0.3569], ["O", "4e", 0.21, 0.6542, 0.2029], ["O", "4e", 0.4213, 0.6021, 0.857], ["O", "4e", 0.451, 0.1021, 0.089], ["O", "4e", 0.4924, 0.2391, 0.3217]], "relaxed_in": "r²SCAN", "starting_structure": "a measured one from the Crystallography Open Database"}, "values": {"mean_charges_e": {"Ca": 1.63, "Si": 3.3, "O": -1.64}, "charges_of_unlike_sites_e": {"O1": -1.63, "O2": -1.65, "O3": -1.62, "O4": -1.71, "O5": -1.63, "O6": -1.62, "O7": -1.63}, "mean_basin_volumes_Å3": {"Ca": 12.3, "Si": 2.8, "O": 16.7}}, "ground_state": {"method": "r²SCAN", "program": "our DFT code", "energy_above_hull_meV_per_atom": 5, "magnetic_order": "none"}, "run_times": {"this_property": ["Our DFT code, r²SCAN single point with Bader charges (48 atoms, 60 k-points): 34 s on 16 vCPUs (Intel Xeon)."]}}